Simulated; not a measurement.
{"formula": "AcAgPb", "space_group": "P6_3mc", "property": "band gap", "method": {"name": "HSE06, without phonons or spin–orbit coupling, but for the values that name the coupling", "program": "dft", "known_error": "In our tests HSE06 closed several narrow gaps, of up to 0.3 eV, and an optical one of 0.75 eV. A zero can also be false where the real crystal has a lower symmetry."}, "caution": "The crystal's structure or ground state is in some doubt; see the notes after the results.", "structure": {"cell": {"a": 4.958, "c": 8.48}, "sites": [["Ac", "2a", 0, 0, 0], ["Ag", "2b", "1/3", "2/3", 0.2167], ["Pb", "2b", "1/3", "2/3", 0.7767]], "relaxed_in": "r²SCAN", "starting_structure": "a calculated one, made by putting other elements into a structure from the Materials Project or the Crystallography Open Database and relaxing it with the learned potential PET-OMat"}, "values": {"band_gap_eV": 0.0, "band_gap_with_spin_orbit_eV": 0.0}, "ground_state": {"method": "r²SCAN", "program": "dft", "energy_above_hull_meV_per_atom": 0, "band_gap_eV": 0.0, "band_gap_with_spin_orbit_eV": 0.0, "magnetic_order": "none"}, "notes_on_the_results": {"notes": ["The valence and conduction bands overlap, by at least 0.59 eV.", "When HSE06 is made self-consistent with spin–orbit coupling, any gap is still under 0.05 eV.", "The remaining notes are on the crystal's structure and ground state.", "Learned potentials relaxed some other structures of this formula and put them higher, and DFT didn't calculate them, so one may still be lower.", "Spin–orbit coupling takes the ground state's density of states at the Fermi level from 0.10 to 0.12 per eV per atom."]}, "run_times": {"this_property": ["HSE06 single point with band energies (6 atoms, 144 k-points, bands at 3 k-points): 51 s on 32 vCPUs (Intel Xeon).", "HSE06+SOC single point with band energies (6 atoms, 144 k-points, bands at 1 k-point): 2.4 h on 32 vCPUs (Intel Xeon).", "Together these used 77 vCPU-hours."]}}